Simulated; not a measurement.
{"formula": "Sb4Se3S3", "space_group": "P2_1/m", "property": "a calculation that gave no result", "of": {"calculation": "a search for hops in a learned potential", "settings": {"ion": "Sb", "by": "interstitial"}}, "method": {"name": "a search for hops in a learned potential, for the crystal as relaxed in r²SCAN+rVV10", "program": "UPET 0.3.1, and the DFT code"}, "notes": ["The remaining notes are on the crystal's structure and ground state.", "Without spin–orbit coupling, a narrow gap in r²SCAN+rVV10 of a compound of Sb, Te, Hg or Tl can be too wide as well as too narrow."], "structure": {"cell": {"a": 11.366, "b": 3.913, "c": 11.876, "beta": 91}, "sites": [["Sb", "2e", 0.0246, 0.25, 0.3555], ["Sb", "2e", 0.4655, 0.25, 0.858], ["Sb", "2e", 0.6762, 0.25, 0.5312], ["Sb", "2e", 0.8296, 0.25, 0.0269], ["Se", "2e", 0.443, 0.25, 0.3698], ["Se", "2e", 0.697, 0.25, 0.2094], ["Se", "2e", 0.817, 0.25, 0.7128], ["S", "2e", 0.0586, 0.25, 0.8836], ["S", "2e", 0.1237, 0.25, 0.5415], ["S", "2e", 0.3784, 0.25, 0.0462]], "relaxed_in": "r²SCAN+rVV10", "starting_structure": "an ordered model of a disordered alloy, made by putting other elements into a structure from the Materials Project or the Crystallography Open Database and relaxing it with the learned potential PET-OMat"}, "ground_state": {"method": "r²SCAN+rVV10", "program": "dft", "energy_above_hull_meV_per_atom": 1, "magnetic_order": "none"}, "notes_on_the_results": {"notes": ["No barrier is given for interstitial Sb, since the search in the learned potential failed to reach the saddle of a hop that may decide the barrier, and a second search, in PET-OMat, gave no sound path either. So DFT had no sound path to calculate. The search ran in the learned potential PET-MAD, in a supercell of 60 atoms that repeats every 11.4 Å, with the crystal's lattice held. The interstitial and its saddles were then relaxed again in a cell of 240 atoms (20.1 Å), whose energies are given. The potential has no notion of charge. The interstitial can rest in several forms. The lowest turned up only along one of the paths, and is a pair of Sb atoms 2.87 Å apart that share one Sb4 site. Form A, which is 0.27 eV higher, is a pair of Sb atoms 2.92 Å apart that share one Sb2 site. Form B, which is 0.38 eV higher, is a pair of Sb atoms 2.92 Å apart that share one Sb1 site. Form C, which is 0.17 eV higher, is at (0.02, 0.12, 0.10), with 2 S at 2.47 to 2.59 Å, 1 more S at 2.92 Å and 2 Se at 3.40 to 3.78 Å (1 atom of S has moved 1.1 Å). Form D, which is 0.30 eV higher, is at (0.13, 0.25, 0.79), with 1 S at 2.45 Å and 2 Se at 2.69 to 2.98 Å (1 atom of S has moved 1.5 Å). Energies are counted from the interstitial's lowest form. The interstitial's lowest hops are one from form A to form D, in which 2 atoms move together, by 4.79 and 1.14 Å, with its saddle at 0.66 eV (1.01 in the smaller cell); one from form A to form D, in which 2 atoms move together, by 2.96 and 1.14 Å, at 0.70 eV (0.89 in the smaller cell); one from form C to form B, in which 3 atoms move together, by 3.38, 2.38 and 1.05 Å, at 0.74 eV in the smaller cell; one from form A to form A, in which 3 atoms move together, by 4.11, 2.13 and 2.13 Å, at 0.75 eV (0.43 in the smaller cell); one from form C to form C, of 2.69 Å, at 0.91 eV. A saddle that is given only for the smaller cell couldn't be followed into the larger. Of 40 candidate hops, 11 were followed to a saddle. As the potential relaxes them, without DFT, the hops that it followed to a saddle cross the crystal along b at 0.66 eV, which is at best an upper limit. That figure doesn't count as a value. Halfway along, and roughly relaxed by the potential in the smaller cell, one hop whose saddle wasn't reached lies at 0.19 eV. The search broke down there, so that is no result. Its band had its highest image at 12.68 eV when given up, which is no result either. The search was then repeated with PET-OMat as the potential. As the potential relaxes them, without DFT, the hops that it followed to a saddle cross the crystal along b at 0.50 eV, which fails a check and may be far off. That figure doesn't count as a value. As the potential relaxes it, a form of the interstitial has equivalent places 0.6 Å apart, which the search counts as one. No saddle was sought for the step between them, so if the path needs that step, the barrier may be higher. Halfway along, and roughly relaxed by the potential in the smaller cell, one hop whose saddle wasn't reached lies at 0.28 eV. The search broke down there, so that is no result. Its band had its highest image at 10.34 eV when given up, which is no result either. Every barrier, place, length and energy here, but the perfect crystal's, comes from structures that the learned potential relaxed and DFT didn't. Fixed settings of the search for hops, unless a run says otherwise: BFGS relaxes the defect's forms to 0.015 eV/Å or for 150 steps, whichever comes first. A band starts with 5 to 9 images between its ends, and has springs of 1 eV/Å² and the improved tangent. FIRE moves it to 0.3 eV/Å or for 25 steps, and then, with its top image climbing and looser limits for the others, to 0.04 eV/Å or for 80 steps. A band that passes a resting place is split there. A top image that hasn't settled is then moved on its own, by BFGS. A hop is given up if its ends relax to other places, if over 0.12 eV/Å is left on its top image, or if an atom jumps over 2.2 Å between images. In a larger cell BFGS relaxes each form and saddle to 0.01 eV/Å or for 110 steps, with a saddle kept from moving along its band. Any band still running 120 minutes into the search is stopped, and so is any relaxation at 180 minutes. Within one search, any second potential only recalculates the energies, with no atom moved, and its figures aren't given here.", "In hindsight, the atoms don't move in step in the hops whose moves are 2.96 and 1.14 Å; and 3.38, 2.38 and 1.05 Å, though they're said to move together. At the top of each path, at least one of them has under a third of the fastest one's pace, for the length of its move."]}, "run_times": {"this_calculation": ["The learned potential PET-MAD, relaxations and nudged elastic bands for an interstitial's hops (61 atoms, at least 11 paths, minima and saddles relaxed again with 241 atoms): 60 min on 16 vCPUs (Intel Xeon).", "The learned potential PET-OMat, relaxations and nudged elastic bands for an interstitial's hops (61 atoms, at least 11 paths, minima and saddles relaxed again with 241 atoms): 59 min on 16 vCPUs (AMD EPYC).", "Together these used 32 vCPU-hours."]}}